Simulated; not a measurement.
{"formula": "V3GaC2", "space_group": "P6_3/mmc", "property": "electric field gradients and quadrupole couplings", "method": {"name": "r²SCAN", "program": "dft", "known_error": "In our tests on 74 crystals, 83 quadrupole couplings of various elements lay typically 10% from the measured ones, and within 25% four times in five, though small ones can be far off."}, "notes": ["The gradients are for atoms at rest. Vzz is the tensor's principal value of largest size. A coupling is the size of eQVzz/h, for the isotope's tabulated quadrupole moment Q (Stone, IAEA, INDC(NDS)-0833, 2021). A site's number counts its element's sites in the structure's order."], "caution": "Some of these results are doubtful; see the notes after them.", "structure": {"cell": {"a": 2.919, "c": 17.603}, "sites": [["V", "2a", 0, 0, 0], ["V", "4f", "1/3", "2/3", 0.1303], ["Ga", "2b", 0, 0, 0.25], ["C", "4f", "1/3", "2/3", 0.57]], "relaxed_in": "r²SCAN", "starting_structure": "a calculated one, made by putting other elements into a structure from the Materials Project or the Crystallography Open Database and relaxing it with the learned potential PET-OMat"}, "values": {"sites": {"V1": {"Vzz_1e21_V_per_m2": -1.12, "asymmetry": 0.0, "isotope": "51V", "quadrupole_coupling_size_MHz": 1.41, "highest_NQR_line_MHz": 0.302}, "V2": {"Vzz_1e21_V_per_m2": 1.57, "asymmetry": 0.0, "isotope": "51V", "quadrupole_coupling_size_MHz": 1.97, "highest_NQR_line_MHz": 0.423}, "Ga": {"Vzz_1e21_V_per_m2": -12.5, "asymmetry": 0.0, "Vzz_axis": "along c", "isotope": "69Ga", "quadrupole_coupling_size_MHz": 51.6, "highest_NQR_line_MHz": 25.8}, "C": {"Vzz_1e21_V_per_m2": 0.21, "asymmetry": 0.0}}}, "ground_state": {"method": "r²SCAN", "program": "dft", "energy_above_hull_meV_per_atom": 0, "magnetic_order": "none"}, "notes_on_the_results": {"notes": ["By Löwdin's projections, Ga's p orbital along the axis of Vzz holds 1.01 electrons, and the two across it 0.67 each on average. These counts move charge from anions to cations, so they compare only between sites with like neighbours, and to about 0.03 electron. In our tests such counts followed large changes of a gradient, but not always those of about 10%.", "At V1, V2 and C, a coarser mesh of k-points may change the gradient by up to a quarter, or by 0.04 × 10²¹ V/m² where it is small."]}, "run_times": {"this_property": ["r²SCAN single point with electric field gradients (12 atoms, 1,936 k-points): 7 s on 16 vCPUs (AMD EPYC).", "r²SCAN single point with electric field gradients (12 atoms, 867 k-points): 12 s on 4 vCPUs (AMD EPYC).", "r²SCAN single point (12 atoms, 867 k-points): 13 s on 4 vCPUs (AMD EPYC).", "Together these used 3.5 vCPU-minutes."]}}